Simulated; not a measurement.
{"step": "SiClI3* → SiClI2* + I*", "face": "ZrSi₂(021)", "about": "Part of a network of reactions for the thermal atomic layer deposition of ZrSi2 on itself. The slab was cut from the crystal at rev-vdW-DF2's lattice (a = 3.698, b = 14.789, c = 3.674 Å), and is 8.9 Å thick, with its lowest 56% of atoms held and Si outermost. In rev-vdW-DF2 it had the lowest surface energy, by only 2.8%, of 36 endings of 9 low-index faces that aren't polar, each in its smallest cell, at chemical potentials midway between those of the film's equilibria with its two neighbouring solids. In rev-vdW-DF2's tests of this slab with Cl, CO and an adatom, a finer k-mesh than the energies' moved an energy of adsorption by up to 0.02 eV (1.3%), a wider cell (where the site was the same) by 0.03 eV (2.3%), and more held layers by 0.10 eV (7.1%), where the percentages are of those energies' mean size. By rev-vdW-DF2's static energies this ending would take up more Si even at the film's Si-poor limit, so a lone fragment here binds to a face that would probably be partly covered.", "method": "Plane-wave PAW DFT in our DFT code. rev-vdW-DF2 made the structures and vibrations, from starts that learned potentials proposed, and r²SCAN+rVV10, optB88-vdW and RPBE are single points on those structures. optB88-vdW is close kin to rev-vdW-DF2, so their agreement shows little, and RPBE has no dispersion, so it binds large fragments too weakly. A star marks what is adsorbed. Each fragment is alone in its cell on a clean face, where a film that grows is crowded and rough. Energies are electronic, with no zero-point energy unless they say so. The slab is Zr18Si36, with its lowest 30 atoms held, in a cell of 0.92 nm² by 27.5 Å, with a dipole correction. Its k-mesh is 2×2 shifted for structures and 3×3 for energies, which are extrapolated from a Gaussian smearing of 0.2 eV. Each energy had a search for lower electronic states. rev-vdW-DF2's also tested for a magnet, and the other methods have spin only where it found one. Wavenumbers are with the slab held still, so by the reduced mass the stretch of a bond to one of its atoms is too low, by up to about half where that atom is much the lighter. Reactants and products are each at their lowest found, and apart, from runs that aren't among those timed here. For a metal complex that any cycle doses, a whole silane, H2, O2, O3 and N2O, that is only among the forms in which it lands from the gas. Free molecules and solids were relaxed in rev-vdW-DF2 too, in cells and meshes of their own, and each method has one cutoff for them and the slab. Atoms count as bonded within 1.22 times the sum of their covalent radii plus 0.1 Å, and hollows of different stacking aren't told apart.", "search": "The learned potential PET-MAD began 18 scans and 40 guesses with the bonds half made, and refined the lowest, which it also tried at 24 other places. Another learned potential climbed from 32 copies of the lowest tops. DFT tried 3 of the lowest paths, and a lower one may exist. Moves between sites and conformers are taken to be faster than the step. One calculator jumped between all these structures, which is the likely cause of any warning on its trajectory's energy.", "known_errors": ["Against 15 barriers of small molecules on Ru, Rh, Ir and NiAl, derived from measurements (three are those of functionals that match molecular beams, one of them RPBE), the mean absolute error was 0.41 eV (46% of the mean size) in rev-vdW-DF2, 0.50 (55%) in r²SCAN+rVV10, 0.35 (39%) in optB88-vdW and 0.16 (18%) in RPBE. On average rev-vdW-DF2 put the 7 from the gas 0.56 eV (77%) too low, the 5 splittings on the surface 0.29 eV (31%) too low and the 3 recombinations 0.28 eV (22%) too high. In rev-vdW-DF2, 29 differences between them of over 0.2 eV (0.87 on average) were 58% off, and 86% had the right sign. So rev-vdW-DF2 missed our pass mark (0.2 eV and 25%, with differences under 50% off and 85% right in sign). RPBE met it. Trends between faces are barely tested. No measured case had a halogen, a precursor or a large ligand, or was on Mo or a silicide.", "A random 162 steps were searched again on PET-MAD alone, about three times as hard and from another seed. In rev-vdW-DF2 its top was over 0.1 eV lower (about 14% of a typical barrier) in 24, and that much higher in 11. Only 10 of the lower ones were converged saddles that lead to the products, and those were at most 0.5 eV lower.", "As a test of the program alone, VASP made r²SCAN+rVV10 single points on the same structures for 1099 steps of smaller fragments without spin. Its barriers differed from our DFT code's by a mean 0.004 eV (0.6% of their mean size), and by at most 0.03."], "outcome": "On the lowest proposed path DFT couldn't converge this step's saddle, so the barrier is only an estimate, which may be too high or too low. The top is no stationary point: DFT relaxed it with its reacting coordinates held where PET-MAD's path was highest, and with springs on any other bond within the adsorbate that was about to part. ", "reaction_energy_eV": {"rev-vdW-DF2": -1.75, "r²SCAN+rVV10": -2.11, "optB88-vdW": -1.72, "RPBE": -1.74, "range": "0.39 eV, 21% of their mean size (0.39 eV without RPBE)", "signs": "agree"}, "in_rev-vdW-DF2": {"apart": {"SiClI3*": "I to 1 Zr (×3)", "SiClI2*": "Si to 1 Si; I to 1 Zr (×2)", "I*": "I to 1 Si and 1 Zr"}, "at_the_top": {"bonds_to_the_slab_Å": {"I5–Si(s)": [2.86], "I5–Zr(s)": [2.97]}, "own_bonds_Å": {"Cl1–Si2": 2.08, "Si2–I3": 2.5, "Si2–I4": 2.59, "Si2–I5": 2.78}, "bader_charge_e": -0.36, "bader_charges_e": {"Cl1": -0.71, "Si2": 1.35, "I3": -0.39, "I4": -0.34, "I5": -0.26}, "work_function_eV": {"clean": 4.95, "with_it": 5.21}, "d_band_centre_of_the_bonded_atoms_when_clean_eV": 1.3, "largest_move_of_a_slab_atom_Å": 0.17, "wavenumbers_cm-1": "24i 14 17 22 34 49 54 65 68 99 106 140 287 331 497"}}, "notes": ["SiClI3* is taken as it lands from the gas, with no full bond from its Si to the slab. A form with one may be much lower, and may be the one in which it lands on another face.", "In RPBE the reactant lies above the free molecule at this structure, so that method's rates here mean little.", "In r²SCAN+rVV10, optB88-vdW, RPBE the top lies below the reactants or the products, so the barrier is only the rise to the higher of those."], "run_times": ["a search for a fragment's poses with the learned potential PET-MAD (59 atoms): 426 s on 16 vCPUs (Intel Xeon).", "a search for a step's saddles with the learned potential PET-MAD (59 atoms): 641 s on 16 vCPUs (AMD EPYC).", "rev-vdW-DF2 search for a saddle and its ends in our DFT code, with the learned potential PET-MAD choosing the steps, 2 runs (59 atoms): 377 to 1,742 s each on 16 vCPUs (AMD EPYC, Intel Xeon).", "rev-vdW-DF2 relaxation of a slab in our DFT code (54 atoms): 18 s on 16 vCPUs (AMD EPYC).", "rev-vdW-DF2 single point on a slab in our DFT code, with a search for lower electronic states, 3 runs (54 to 59 atoms): 10 to 407 s each on 16 vCPUs (AMD EPYC, Intel Xeon).", "r²SCAN+rVV10 single point on a slab in our DFT code, with a search for lower electronic states, 2 runs (54 to 59 atoms): 149 to 227 s each on 16 vCPUs (Intel Xeon).", "optB88-vdW single point on a slab in our DFT code, with a search for lower electronic states, 2 runs (54 to 59 atoms): 38 to 75 s each on 16 vCPUs (AMD EPYC, Intel Xeon).", "RPBE single point on a slab in our DFT code, with a search for lower electronic states, 2 runs (54 to 59 atoms): 23 to 42 s each on 16 vCPUs (AMD EPYC, Intel Xeon).", "searches for saddles and their ends with a learned potential, and not DFT (59 atoms): 34 s on one shared H100.", "rev-vdW-DF2 force constants of an adsorbate by finite differences in our DFT code (59 atoms): 204 s on 16 vCPUs (AMD EPYC)."]}